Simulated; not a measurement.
{"material": "amorphous SiO₂/largely crystalline HfO₂ with an oxide layer of 75% Ac and 25% Eu", "family": "dipole layers between amorphous silica and largely crystalline hafnia", "design": {"dopant": "Eu", "codopant": "Ac", "share": 75}, "added_cations_1e14_per_cm2": {"Ac": 5.44, "Eu": 1.81}, "method": "Learned potentials made this structure. NEP89 quenched the two films, and PET-MAD relaxed them, and then, with every mass set to 25 u, melted the middle of the stack at 5000 K, held it at 3200 K for 4.5 ps, cooled it to 1400 K in 9 ps and then to 100 K, and relaxed it. r²SCAN in VASP at 420 eV (PAW, Γ point, dipole correction) then relaxed it for up to 12 steps, towards 0.12 eV/Å. Atoms tagged 0 stayed where the potentials put them, and those tagged 2 moved as one body. A threshold shift is the vacuum step of a blank, which is the same stack with a layer of HfO₂, less this stack's. The learned potential is poor for open 4f shells, so it melted Y in place of Eu, and only the DFT relaxation tells the two apart. There Eu is trivalent, with its 4f electrons held in the core, so their levels are left out of the gap. Our DFT code has no PAW file of Eu, Gd or Yb with 4f in the core, so VASP calculated these cells. The undoped ones are our DFT code's.", "check_against_measurements": "This method missed its check: for six elements, differences between mean shifts were 0.32 V off, where 0.25 was allowed and predicting no change gives 0.44. That supports a large change's direction, and not its size. The other quantities are unchecked. No measured shift was compared for Ac. No measured shift was compared for Eu.", "limits": "There is no silicon channel, gate metal or fixed charge, and the layer was put at the interface by hand. The potentials have no explicit long-range electrostatics. PET-MAD's energies favour large dipoles more than r²SCAN's do, so it probably exaggerates differences between layers. The slab's free faces can set its gap. The melt's height is fixed by an assumed volume for each oxide, which the added thickness mostly repeats.", "note": "This is one small glass. Its step scatters from glass to glass by 0.6 to 1.2 V, depending on the layer, so only the mean of many is a prediction. A state's shares are of its weight inside VASP's PAW spheres, and another division would give other shares.", "zero_of_the_shifts": "The blank only adds HfO₂ to HfO₂, which should shift nothing, yet its vacuum step lies 0.26 ± 0.05 V from that of the stack with no layer, for an unknown cause. So the zero of these shifts is unsure by about that much, and those from the blank were mostly more negative than the measured ones.", "threshold_shift_of_all_cells_V": {"mean": -0.591, "standard_error": 0.068, "cells": 127, "mean_from_the_stack_with_no_layer": -0.326}, "r2SCAN": {"vacuum_step_hafnia_less_silica_eV": 0.162, "slab_gap_eV": 2.886, "highest_filled_state_shares": {"Si": 0.0, "O": 0.91, "Hf": 0.03, "Ac": 0.05, "Eu": 0.0}, "lowest_empty_state_shares": {"Si": 0.41, "O": 0.59, "Hf": 0.0, "Ac": 0.0, "Eu": 0.0}, "threshold_shift_V": -1.762, "largest_force_left_eV_per_angstrom": 0.111, "dopants": {"Ac": {"effective_coordination_number": 6.17, "oxygen_bond_angstrom": 2.572, "share_of_its_oxygens_on_Si": 0.38, "share_of_its_oxygens_on_Hf": 0.69}, "Eu": {"effective_coordination_number": 5.28, "oxygen_bond_angstrom": 2.308, "share_of_its_oxygens_on_Si": 0.36, "share_of_its_oxygens_on_Hf": 0.64}}, "Si_O_Si_bridges": 41, "oxygens_on_one_Si": 13, "O_O_bonds": 0}, "structure_from_the_learned_potentials": {"cell_angstrom": [10.5, 10.5, 30.0], "elements": "Si Si Si Si O Si O O O O O O O O Si O Si O O O O Si Si O Si O Si Si O Si O Si O O Si O O Si Si O Si O O O Si O Si O O O O O O O O Si O O O Si O O O O O O Si O O O Si O O O O Hf Hf Hf O O Hf O Hf O Hf O O Hf O O Hf Hf O O Hf Hf O O Hf Hf O O O O Hf O O Hf O Hf O O Hf O O O O O O O Hf O O O O Hf Hf O O O O O Hf Hf O O O O O O O O Hf Hf O Ac O Ac O Eu O Ac Ac O Ac O O O O O O Eu O Ac", "tags": "10110101010010101001100110010000001010010001110011011111001011010101111012222222211112211112212111111122111221212121221211121121221112221212222211111111111111111111", "positions_angstrom": [[6.176, 1.188, 10.653], [0.029, 0.477, 6.426], [4.496, 9.94, 12.133], [1.222, 0.982, 10.025], [0.359, 4.674, 5.787], [8.99, 2.162, 11.022], [9.82, 3.483, 7.809], [9.438, 2.706, 12.446], [0.684, 6.24, 7.997], [7.723, 1.158, 11.108], [0.181, 1.954, 5.775], [3.672, 9.9, 8.078], [0.385, 6.534, 15.554], [10.15, 7.222, 5.798], [4.895, 3.805, 9.683], [7.643, 7.976, 5.876], [10.003, 6.657, 9.012], [6.54, 6.491, 7.674], [8.519, 3.264, 5.506], [5.833, 0.046, 9.535], [5.808, 8.997, 12.336], [5.299, 6.483, 8.686], [2.772, 0.63, 7.477], [5.203, 0.939, 11.943], [8.687, 8.079, 11.135], [7.267, 3.893, 7.728], [9.726, 9.904, 8.947], [5.079, 6.334, 14.365], [4.418, 3.445, 8.177], [9.18, 8.419, 6.302], [9.658, 9.838, 5.627], [4.358, 3.107, 6.607], [4.987, 6.878, 5.595], [2.139, 1.494, 8.705], [4.406, 4.144, 12.512], [1.559, 10.446, 6.635], [7.903, 6.705, 11.268], [0.732, 6.16, 6.367], [6.57, 6.749, 6.086], [5.194, 7.983, 9.272], [3.713, 6.039, 6.258], [9.44, 8.628, 7.922], [3.912, 6.239, 7.862], [5.929, 2.628, 10.013], [4.6, 9.482, 9.354], [4.409, 5.709, 13.019], [8.556, 4.02, 8.683], [9.779, 0.637, 7.871], [1.801, 1.302, 11.456], [5.663, 5.314, 15.492], [2.232, 6.563, 5.865], [10.175, 1.61, 10.096], [5.597, 5.283, 9.706], [0.526, 4.464, 13.839], [8.436, 3.484, 10.19], [0.049, 4.956, 15.283], [7.074, 5.351, 5.435], [8.817, 5.601, 9.006], [3.399, 3.276, 13.414], [9.993, 3.36, 6.198], [6.556, 7.101, 13.904], [3.544, 10.007, 13.377], [3.708, 4.437, 5.91], [0.73, 9.938, 9.591], [3.584, 1.677, 6.518], [5.951, 3.66, 12.773], [7.146, 3.866, 6.104], [3.891, 3.944, 10.949], [3.753, 9.554, 10.738], [8.658, 9.394, 10.097], [6.972, 8.656, 13.424], [5.812, 2.971, 5.873], [6.964, 9.59, 14.738], [0.709, 6.715, 24.512], [7.712, 6.715, 24.505], [4.212, 0.096, 23.034], [5.961, 2.76, 24.135], [7.711, 0.098, 23.036], [5.961, 4.231, 22.742], [9.463, 6.76, 22.549], [9.46, 2.76, 24.141], [5.904, 5.035, 18.444], [6.218, 9.753, 19.667], [9.819, 1.089, 18.606], [9.65, 7.577, 16.772], [5.962, 6.759, 22.549], [9.462, 4.231, 22.751], [1.959, 2.2, 20.509], [6.902, 2.74, 16.078], [0.77, 4.136, 16.548], [3.906, 0.424, 17.954], [7.712, 5.346, 23.032], [7.707, 3.908, 24.562], [1.744, 0.091, 17.243], [0.712, 5.348, 23.037], [6.089, 6.017, 20.214], [4.286, 10.19, 16.135], [6.738, 7.798, 19.786], [1.439, 2.065, 16.539], [0.776, 10.099, 19.038], [0.503, 0.523, 20.891], [3.874, 3.08, 20.284], [2.458, 1.511, 22.552], [2.46, 9.484, 22.751], [9.122, 1.756, 20.398], [2.343, 5.613, 18.675], [1.368, 8.38, 20.015], [0.709, 0.098, 23.038], [5.963, 1.508, 22.552], [2.304, 6.67, 20.355], [2.457, 6.762, 22.554], [7.434, 2.763, 20.402], [4.211, 5.347, 23.033], [4.536, 9.106, 18.612], [4.213, 6.713, 24.507], [2.569, 0.636, 19.503], [9.46, 9.482, 22.746], [4.212, 3.906, 24.56], [4.769, 0.224, 20.931], [5.962, 9.48, 22.745], [5.596, 2.077, 20.6], [7.766, 0.077, 20.833], [7.801, 5.526, 20.933], [0.711, 1.466, 24.512], [0.126, 3.146, 20.404], [0.24, 4.482, 18.683], [2.461, 2.76, 24.138], [10.187, 6.364, 18.381], [7.71, 9.157, 24.562], [0.708, 9.158, 24.563], [8.897, 3.987, 18.04], [3.673, 2.336, 16.925], [7.429, 4.532, 16.78], [2.46, 8.01, 24.139], [4.212, 9.155, 24.561], [0.711, 3.908, 24.565], [0.709, 5.647, 20.841], [7.711, 1.465, 24.511], [4.173, 5.806, 20.836], [4.21, 1.464, 24.506], [2.461, 4.233, 22.748], [9.46, 1.511, 22.555], [5.962, 8.009, 24.135], [9.46, 8.009, 24.135], [10.164, 7.432, 10.376], [9.297, 7.501, 20.284], [4.096, 7.431, 15.028], [8.555, 0.628, 16.369], [7.142, 9.783, 17.899], [3.801, 4.11, 18.259], [7.835, 6.779, 16.842], [2.199, 9.204, 15.092], [4.834, 1.771, 14.742], [5.592, 1.233, 18.769], [5.854, 8.186, 16.68], [10.07, 9.196, 15.678], [8.434, 8.737, 12.627], [9.825, 8.912, 18.332], [8.878, 4.79, 15.265], [2.311, 1.398, 14.865], [1.764, 2.982, 18.55], [1.215, 2.474, 13.257], [10.36, 1.817, 15.422], [8.026, 4.835, 12.841]]}, "structure_after_r2SCAN": {"cell_angstrom": [10.5, 10.5, 30.0], "elements": "Si Si Si Si O Si O O O O O O O O Si O Si O O O O Si Si O Si O Si Si O Si O Si O O Si O O Si Si O Si O O O Si O Si O O O O O O O O Si O O O Si O O O O O O Si O O O Si O O O O Hf Hf Hf O O Hf O Hf O Hf O O Hf O O Hf Hf O O Hf Hf O O Hf Hf O O O O Hf O O Hf O Hf O O Hf O O O O O O O Hf O O O O Hf Hf O O O O O Hf Hf O O O O O O O O Hf Hf O Ac O Ac O Eu O Ac Ac O Ac O O O O O O Eu O Ac", "tags": "10110101010010101001100110010000001010010001110011011111001011010101111012222222211112211112212111111122111221212121221211121121221112221212222211111111111111111111", "positions_angstrom": [[6.201, 1.2, 10.601], [0.029, 0.477, 6.426], [4.562, 9.953, 12.085], [1.234, 0.96, 10.033], [0.359, 4.674, 5.787], [8.997, 2.164, 11.034], [9.82, 3.483, 7.809], [9.434, 2.737, 12.444], [0.684, 6.24, 7.997], [7.734, 1.152, 11.089], [0.181, 1.954, 5.775], [3.672, 9.9, 8.078], [0.607, 6.74, 15.441], [10.15, 7.222, 5.798], [4.924, 3.8, 9.679], [7.643, 7.976, 5.876], [10.007, 6.651, 9.03], [6.54, 6.491, 7.674], [8.519, 3.264, 5.506], [5.85, 0.061, 9.473], [5.939, 9.084, 12.203], [5.299, 6.483, 8.686], [2.772, 0.63, 7.477], [5.183, 0.978, 11.848], [8.702, 8.095, 11.123], [7.267, 3.893, 7.728], [9.726, 9.904, 8.947], [5.221, 6.406, 14.303], [4.418, 3.445, 8.177], [9.18, 8.419, 6.302], [9.658, 9.838, 5.627], [4.358, 3.107, 6.607], [4.987, 6.878, 5.595], [2.139, 1.494, 8.705], [4.501, 4.171, 12.505], [1.559, 10.446, 6.635], [7.892, 6.742, 11.245], [0.732, 6.16, 6.367], [6.57, 6.749, 6.086], [5.213, 7.994, 9.224], [3.713, 6.039, 6.258], [9.44, 8.628, 7.922], [3.912, 6.239, 7.862], [5.983, 2.632, 9.933], [4.625, 9.485, 9.335], [4.633, 5.759, 12.921], [8.556, 4.02, 8.683], [9.779, 0.637, 7.871], [1.848, 1.278, 11.442], [5.908, 5.37, 15.356], [2.232, 6.563, 5.865], [10.179, 1.56, 10.123], [5.607, 5.282, 9.686], [0.588, 4.658, 13.699], [8.47, 3.459, 10.164], [0.259, 5.156, 15.188], [7.074, 5.351, 5.435], [8.817, 5.601, 9.006], [3.455, 3.395, 13.434], [9.993, 3.36, 6.198], [6.645, 7.268, 13.885], [3.683, 10.012, 13.369], [3.708, 4.437, 5.91], [0.743, 9.922, 9.565], [3.584, 1.677, 6.518], [6.008, 3.587, 12.73], [7.146, 3.866, 6.104], [3.935, 3.936, 10.949], [3.784, 9.531, 10.716], [8.648, 9.398, 10.07], [7.059, 8.792, 13.362], [5.812, 2.971, 5.873], [7.0, 9.806, 14.612], [0.855, 6.968, 24.366], [7.858, 6.968, 24.359], [4.358, 0.349, 22.888], [6.107, 3.014, 23.989], [7.857, 0.351, 22.89], [6.107, 4.484, 22.596], [9.609, 7.012, 22.403], [9.606, 3.013, 23.995], [6.115, 5.264, 18.337], [6.367, 9.945, 19.573], [9.991, 1.305, 18.493], [9.8, 7.74, 16.645], [6.108, 7.012, 22.403], [9.608, 4.484, 22.605], [2.156, 2.402, 20.372], [7.142, 2.927, 16.051], [1.023, 4.323, 16.418], [4.025, 0.533, 17.873], [7.858, 5.599, 22.886], [7.853, 4.161, 24.416], [1.876, 0.223, 17.174], [0.858, 5.601, 22.891], [6.23, 6.23, 20.123], [4.396, 10.242, 16.099], [6.873, 7.998, 19.7], [1.603, 2.19, 16.473], [0.902, 10.302, 18.942], [0.649, 0.749, 20.776], [4.066, 3.281, 20.136], [2.604, 1.764, 22.406], [2.606, 9.737, 22.605], [9.305, 2.02, 20.26], [2.53, 5.817, 18.564], [1.514, 8.589, 19.877], [0.855, 0.351, 22.892], [6.109, 1.761, 22.406], [2.47, 6.903, 20.219], [2.603, 7.015, 22.408], [7.596, 2.989, 20.235], [4.357, 5.6, 22.887], [4.675, 9.253, 18.596], [4.359, 6.966, 24.361], [2.704, 0.82, 19.398], [9.606, 9.736, 22.6], [4.358, 4.159, 24.414], [4.896, 0.449, 20.827], [6.108, 9.733, 22.599], [5.777, 2.27, 20.439], [7.896, 0.35, 20.702], [7.939, 5.739, 20.817], [0.856, 1.718, 24.366], [0.338, 3.364, 20.301], [0.481, 4.695, 18.575], [2.607, 3.013, 23.992], [10.413, 6.556, 18.206], [7.856, 9.41, 24.416], [0.854, 9.411, 24.417], [9.138, 4.172, 17.995], [3.794, 2.406, 16.813], [7.646, 4.692, 16.776], [2.606, 8.263, 23.993], [4.358, 9.408, 24.415], [0.857, 4.161, 24.419], [0.876, 5.885, 20.699], [7.857, 1.718, 24.365], [4.32, 6.04, 20.73], [4.356, 1.717, 24.36], [2.607, 4.486, 22.602], [9.606, 1.764, 22.409], [6.107, 8.262, 23.989], [9.606, 8.262, 23.989], [10.189, 7.45, 10.378], [9.447, 7.674, 20.116], [4.18, 7.412, 15.004], [8.692, 0.782, 16.296], [7.254, 9.95, 17.809], [4.011, 4.292, 18.034], [8.002, 6.949, 16.786], [2.218, 9.25, 15.061], [4.926, 1.735, 14.634], [5.709, 1.379, 18.654], [5.957, 8.291, 16.631], [10.164, 9.33, 15.498], [8.542, 8.787, 12.603], [9.985, 9.129, 18.15], [9.088, 5.014, 15.277], [2.424, 1.424, 14.814], [1.941, 3.162, 18.429], [1.248, 2.555, 13.262], [10.527, 2.044, 15.332], [8.055, 4.888, 12.985]]}, "run_times": ["melt and quench of 2 cells with the learned potential PET-MAD, 64 runs (164 atoms): 3,180 to 7,196 s each on 4 vCPUs (AMD EPYC).", "r²SCAN relaxation in VASP, 128 runs (164 atoms): 1,221 to 12,076 s each on 16 vCPUs (AMD EPYC, Intel Xeon).", "HSE06 single point in VASP, 4 runs (164 atoms): 1,514 to 2,201 s each on 16 vCPUs (AMD EPYC)."]}